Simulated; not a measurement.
{"formula": "SrAm2Se4", "space_group": "I-42d", "property": "magnetic ground state among collinear orders", "method": {"name": "r²SCAN+rVV10", "program": "dft", "known_error": "On compounds of Ce, Yb and the actinides in our tests, it told rightly whether a magnet has a net moment or is an antiferromagnet in 29 of 41, and gave moments to 30 of 43 that have no magnetic order."}, "notes": ["The moments are spins alone, and a site's is that within a sphere whose radius is about 0.4 of its atom's shortest bond.", "The values with spin–orbit coupling rest on a further run, with no atom moved and the spins started along c. All the others leave it out.", "The polarisation is averaged over about 0.1 eV.", "Nearly all the compounds of Am from which the hull is built are copies of like elements' compounds, so a missing competing phase is likelier than usual.", "A partly filled 5f shell has several states in r²SCAN, and a calculation can end in one that is up to 0.1 eV per atom above the lowest, with another gap and another ranking of the magnetic orders. In our tests against measurement, r²SCAN bound trivalent americium too weakly, by about 0.8 eV for each Am atom, and tetravalent by 0.4. So it can make americium divalent where it really isn't.", "The moments on americium are the spins alone, without the orbital moment. In trivalent americium, the usual kind, the orbital moment cancels the spin, so americium may really have no moment.", "The fillings of the 5f orbitals in these states weren't compared, so some of the difference between them may not be a coupling of the spins.", "r²SCAN+rVV10 can give a metal moments that are too large, or that the real one lacks, and can choose the wrong order."], "caution": "Some of these results are doubtful; see the notes after them.", "structure": {"cell": {"a": 8.94, "c": 8.915}, "sites": [["Sr", "4a", 0, 0, 0], ["Am", "8d", 0.3747, 0.25, 0.125], ["Se", "16e", 0.0764, 0.1719, 0.3092]], "relaxed_in": "r²SCAN+rVV10", "starting_structure": "a guess, made by putting other elements into another crystal's structure, with its cell estimated from like compounds, by learned potentials and a fit to DFT's volumes"}, "values": {"magnetic_order": "ferromagnetic", "kind_of_order_is_decided_in_this_method": true, "net_moment_μB_per_formula_unit": 12.0, "magnetisation_T": 0.79, "site_moments_μB": {"Am": 6.08, "Se": -0.18}, "spin_polarisation_at_fermi_level_percent": 100, "whole_band_gap_of_the_insulating_spin_eV": 2.87, "with_spin_orbit": {"sizes_of_spin_moments_μB": {"Am": 5.85, "Se": 0.15}, "net_spin_moment_μB_per_formula_unit": 11.71}, "without_it_on_the_same_k_points": {"sizes_of_spin_moments_μB": {"Am": 6.08, "Se": 0.18}, "net_spin_moment_μB_per_formula_unit": 12.0}, "list_of_orders": [{"order": "parallel spins", "energy_meV_per_magnetic_atom": 0}, {"order": "spins opposed in 1/4 of the Am–Am pairs at 4.18 Å, half at 4.98 Å and 3/4 at 6.12 Å", "energy_meV_per_magnetic_atom": 54}, {"order": "spins opposed in half of the Am–Am pairs at 4.18 Å, half at 4.98 Å and half at 6.12 Å", "energy_meV_per_magnetic_atom": 74}, {"order": "spins opposed in half of the Am–Am pairs at 4.18 Å, none at 4.98 Å and half at 6.12 Å", "energy_meV_per_magnetic_atom": 78}, {"order": "spins opposed in all of the Am–Am pairs at 4.18 Å, none at 4.98 Å and all at 6.12 Å", "energy_meV_per_magnetic_atom": 97}]}, "ground_state": {"method": "r²SCAN+rVV10", "program": "dft", "energy_above_hull_meV_per_atom": 41}, "notes_on_the_results": {"notes": ["By their coarse meshes of k-points, the list's energies can be several meV off.", "The pairs that Se bridges at over 140° are Am–Se–Am at 6.12 Å (160°).", "This is the lowest state found from eight collinear starts. The list's distances and energies, per Am, are from rougher runs with fewer k-points, on the structure relaxed from parallel spins. With the two compared states relaxed and with the full k-points, the best other state lies 53 meV per Am higher. The list leaves out further states, from +80 up.", "It is a half-metal, with its gap in the minority spin. r²SCAN puts the filled 5f levels of americium too high and the empty ones too low, which can close a gap, and then makes its magnetic order and spin polarisation unreliable.", "Spin–orbit coupling takes the ground state's density of states at the Fermi level from 0.71 to 1.00 per eV per atom. So large a change may come from a sharp peak, and is then unreliable."]}}